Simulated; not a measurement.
{"formula": "FePd4Cu", "space_group": "Cmmm", "property": "electric field gradients and quadrupole couplings", "method": {"name": "r²SCAN", "program": "our DFT code", "known_error": "In our tests on 74 crystals, none a known magnet or with a U, 83 quadrupole couplings lay typically 10% from the measured ones, but small ones can be far off, and in four salts with nearly degenerate d orbitals Fe's Mössbauer splittings were mostly 1.6 to 3 times too large."}, "notes": ["The gradients are for atoms at rest. Vzz is the tensor's principal value of largest size. A coupling is the size of eQVzz/h, for the isotope's tabulated quadrupole moment Q (Stone, IAEA, INDC(NDS)-0833, 2021). A site's number counts its element's sites in the structure's order.", "The gradients are those of the magnetic state, whose order, uneven filling of the orbitals or slight distortion can give a site a gradient or an asymmetry that the structure's symmetry forbids. Where it makes a site's atoms differ, the largest is given. An NQR line leaves out the hyperfine field of that order, which would split it.", "The remaining notes are on the crystal's structure and ground state.", "r²SCAN can give a metal moments that are too large, or that the real one lacks, and can choose the wrong order."], "caution": "Some of these results are doubtful; see the notes after them.", "values": {"sites": {"Fe": {"Vzz_1e21_V_per_m2": -2.13, "asymmetry": 0.67}, "Pd1": {"Vzz_1e21_V_per_m2": -2.9, "asymmetry": 0.49, "isotope": "105Pd", "quadrupole_coupling_size_MHz": 46.3, "highest_NQR_line_MHz": 13.3}, "Pd2": {"Vzz_1e21_V_per_m2": -2.48, "asymmetry": 0.18, "isotope": "105Pd", "quadrupole_coupling_size_MHz": 39.6, "highest_NQR_line_MHz": 11.8}, "Cu": {"Vzz_1e21_V_per_m2": -2.08, "asymmetry": 0.27, "Vzz_axis": "along b", "isotope": "63Cu", "quadrupole_coupling_size_MHz": 11.1, "highest_NQR_line_MHz": 5.6}}}, "structure": {"cell": {"a": 3.944, "b": 10.829, "c": 3.933}, "sites": [["Fe", "2a", 0, 0, 0], ["Pd", "4i", 0, 0.3439, 0], ["Pd", "4j", 0, 0.1575, 0.5], ["Cu", "2c", 0.5, 0, 0.5]], "relaxed_in": "r²SCAN", "starting_structure": "a guess, made by putting other elements into another crystal's structure, and relaxing or resizing it with learned potentials"}, "ground_state": {"method": "r²SCAN", "program": "our DFT code", "energy_above_hull_meV_per_atom": 0, "magnetic_order": "ferromagnetic"}, "notes_on_the_results": {"notes": ["By Löwdin's projections, Cu's d orbitals hold 9.76 electrons, and dxy + dx²−y² − (dxz + dyz)/2 − dz² is −0.02, with z along the axis of Vzz. These counts move charge from anions to cations, so they compare only between sites with like neighbours, and to about 0.03 electron. A positive imbalance makes Vzz more positive, but uneven p orbitals, which aren't counted, often outweigh it.", "The gradient at Pd1 and Pd2 is what is left of large parts that cancel. In our repeats of gradients over 0.3 × 10²¹ V/m² that passed our other checks, our DFT code's and VASP's sizes differed by over a quarter at 3 of 36 sites of Pd and 12 of 55 of Pt.", "At Fe, Pd1 and Pd2, a coarser mesh of k-points may change the gradient by up to a quarter, or by 0.04 × 10²¹ V/m² where it is small."]}, "run_times": {"this_property": ["Our DFT code, r²SCAN single point with electric field gradients, 2 runs (6 atoms, spin-polarised): 51 s (2,048 k-points) and 89 s (4,500 k-points) on 16 vCPUs (AMD EPYC).", "Our DFT code, r²SCAN single point (6 atoms, 1,120 k-points, spin-polarised): 1.7 min on 4 vCPUs (AMD EPYC).", "Together these used 44 vCPU-minutes."]}}